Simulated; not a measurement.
{"formula": "InTi4N2S", "space_group": "P-6m2", "property": "orbital make-up of the electronic states", "method": {"name": "r²SCAN, with Löwdin's projections of the states", "program": "our DFT code", "known_error": "In our tests on 61 crystals, our DFT code and VASP agreed within 0.05 eV on a centre and 1 point on a share nine times in ten, but another choice of orbitals often changes a share by 10 to 60% of itself, and typically moves a centre by 0.1 eV, or by 0.3 for an early metal's d and 0.7 for a metal's p."}, "notes": ["Our DFT code projects the states on free atoms' orbitals, made orthogonal by Löwdin's method, and our own script averages over energy, so counts and shares are approximate.", "A shell's centre is the mean energy of the middle 80% of its filled states, over all its element's atoms, and its marks are the means around their 10% and 90% points. Its count includes its share of the bonds, so a formally empty shell has one too.", "What a shell has below the lowest energy that is counted, as in the 2s bands of N, O and F, is left out, so its count can be short.", "Energies are from the Fermi level, and states are counted down to −12 eV, or −17 for In 5s. A shell may have gaps between its marks, so its centre is a mean and needn't be a level. Weight in a distant band can pull a mark far out, and the centre too.", "Densities of states are of both spins, and are converged to about 5%, except beside narrow peaks and in dips. Those at the Fermi level are averaged over about 0.1 eV, so beside a steep edge they take in its tail.", "The rest of the states lies in shells that aren't named, such as most elements' outer s, or in no orbital, as between the atoms. Most metals' empty p shells aren't projected on, so their neighbours' counts and shares take in part of that weight.", "These states are calculated without spin–orbit coupling, which would split In 5p."], "values": {"filled_shells": {"In 5s": {"electrons_per_atom": 1.2, "centre_eV": -5.92, "lower_mark_eV": -9.0, "upper_mark_eV": -2.5}, "In 5p": {"electrons_per_atom": 2.3, "centre_eV": -3.18, "lower_mark_eV": -7.3, "upper_mark_eV": -1.3}, "Ti 3d": {"electrons_per_atom": 2.7, "centre_eV": -2.86, "lower_mark_eV": -6.3, "upper_mark_eV": -0.3}, "N 2p": {"electrons_per_atom": 4.1, "centre_eV": -5.65, "lower_mark_eV": -6.9, "upper_mark_eV": -4.8}, "S 3p": {"electrons_per_atom": 4.6, "centre_eV": -5.6, "lower_mark_eV": -7.6, "upper_mark_eV": -3.3}}, "states_at_the_fermi_level_per_eV_per_atom": 0.52, "mean_states_per_eV_per_atom_in_ranges_from_the_fermi_level": {"−1.5 to 0 eV": 0.38, "−0.3 to 0 eV": 0.57, "0 to 0.3 eV": 0.46, "0 to 1.5 eV": 0.71}, "shares_at_the_fermi_level_percent": {"Ti 3d": 87, "In 5p": 5, "N 2p": 3, "S 3p": 2, "In 5s": 1, "the rest": 4}, "states_at_the_fermi_level_per_eV_per_atom_of_its_element": {"In 5s": 0.026, "In 5p": 0.19, "Ti 3d": 0.91, "N 2p": 0.054, "S 3p": 0.065}}, "structure": {"cell": {"a": 3.133, "c": 12.464}, "sites": [["In", "1a", 0, 0, 0], ["Ti", "2g", 0, 0, 0.3649], ["Ti", "2h", "1/3", "2/3", 0.1912], ["N", "2i", "2/3", "1/3", 0.274], ["S", "1d", "1/3", "2/3", 0.5]], "relaxed_in": "r²SCAN", "starting_structure": "a calculated one from the Open Quantum Materials Database"}, "ground_state": {"method": "r²SCAN", "program": "our DFT code", "energy_above_hull_meV_per_atom": 25, "magnetic_order": "none"}, "notes_on_the_results": {"notes": ["Within 1.5 eV of the Fermi level the density of states, per eV and atom and averaged over about 0.1 eV, is highest (1.10) at the upper end of that range. Within 1.5 eV of the Fermi level it is lowest (0.21) at −0.50 eV."]}, "run_times": {"this_property": ["Our DFT code, r²SCAN single point with density of states (8 atoms, 507 k-points, 3,456-point k-mesh for the density of states): 42 s on 4 vCPUs (AMD EPYC)."]}}